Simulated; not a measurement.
{"formula": "Ba3Sb2O", "space_group": "Pbam", "property": "electric field gradients and quadrupole couplings", "method": {"name": "r²SCAN+rVV10", "program": "dft", "known_error": "In our tests on 74 crystals, 83 quadrupole couplings of various elements lay typically 10% from the measured ones, and within 25% four times in five, though small ones can be far off."}, "notes": ["The gradients are for atoms at rest. Vzz is the tensor's principal value of largest size. A coupling is the size of eQVzz/h, for the isotope's tabulated quadrupole moment Q (Stone, IAEA, INDC(NDS)-0833, 2021). A site's number counts its element's sites in the structure's order.", "Spin–orbit coupling is left out, which can move the gradients at and beside Sb. In our tests it moved some heavy elements' by next to nothing, and Bi's in Bi₂Se₃ by over half.", "The remaining notes are on the crystal's structure and ground state.", "Without spin–orbit coupling, a narrow gap in r²SCAN+rVV10 of a compound of Sb, Te, Hg or Tl can be too wide as well as too narrow."], "caution": "Some of these results are doubtful; see the notes after them.", "values": {"sites": {"Ba1": {"Vzz_1e21_V_per_m2": -11.2, "asymmetry": 0.28, "isotope": "137Ba", "quadrupole_coupling_size_MHz": 63.7, "highest_NQR_line_MHz": 32.3}, "Ba2": {"Vzz_1e21_V_per_m2": -12.5, "asymmetry": 0.08, "isotope": "137Ba", "quadrupole_coupling_size_MHz": 71.3, "highest_NQR_line_MHz": 35.7}, "Ba3": {"Vzz_1e21_V_per_m2": -19.1, "asymmetry": 0.15, "isotope": "137Ba", "quadrupole_coupling_size_MHz": 109, "highest_NQR_line_MHz": 54.6}, "Sb1": {"Vzz_1e21_V_per_m2": 45.4, "asymmetry": 0.02, "Vzz_axis": "towards a neighbouring Sb", "isotope": "121Sb", "quadrupole_coupling_size_MHz": 597, "highest_NQR_line_MHz": 179}, "Sb2": {"Vzz_1e21_V_per_m2": 44.4, "asymmetry": 0.03, "Vzz_axis": "towards a neighbouring Sb", "isotope": "121Sb", "quadrupole_coupling_size_MHz": 583, "highest_NQR_line_MHz": 175}, "O": {"Vzz_1e21_V_per_m2": -1.39, "asymmetry": 0.81, "isotope": "17O", "quadrupole_coupling_size_MHz": 0.862, "highest_NQR_line_MHz": 0.235}}}, "structure": {"cell": {"a": 12.45, "b": 12.689, "c": 5.087}, "sites": [["Ba", "4g", 0.0289, 0.1734, 0], ["Ba", "4g", 0.1812, 0.5157, 0], ["Ba", "4h", 0.2445, 0.7391, 0.5], ["Sb", "4h", 0.0121, 0.3879, 0.5], ["Sb", "4h", 0.1121, 0.9785, 0.5], ["O", "4g", 0.2299, 0.1942, 0]], "relaxed_in": "r²SCAN+rVV10", "starting_structure": "a measured one from the Crystallography Open Database"}, "ground_state": {"method": "r²SCAN+rVV10", "program": "dft", "energy_above_hull_meV_per_atom": 0, "magnetic_order": "none"}, "notes_on_the_results": {"notes": ["By Löwdin's projections, Sb1's p orbital along the axis of Vzz holds 0.93 electrons, and the two across it 1.42 each on average; Sb2's p orbital along the axis of Vzz holds 0.93 electrons, and the two across it 1.41 each on average. These counts move charge from anions to cations, so they compare only between sites with like neighbours, and to about 0.03 electron. In our tests such counts followed large changes of a gradient, but not always those of about 10%.", "Where the asymmetry is near 1, Vzz's sign and axis say little."]}, "run_times": {"this_property": ["r²SCAN+rVV10 single point with electric field gradients (24 atoms, 72 k-points): 17 s on 16 vCPUs (AMD EPYC).", "r²SCAN+rVV10 single point (24 atoms, 72 k-points): 31 s on 16 vCPUs (AMD EPYC).", "Together these used 13 vCPU-minutes."]}}